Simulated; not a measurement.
{"formula": "Ba3NbO6", "space_group": "P1", "property": "dielectric response", "method": {"name": "r²SCAN finite displacements for the vibrations and the Born charges, by forces and Berry phases, and HSE06 perturbation theory for the electronic permittivity, at 0 K, in its magnetic order", "program": "dft", "known_error": "In our tests of this method on magnetic insulators in which HSE06 gave a value, most of them with a U, the electronic permittivity was typically 5% from the measured one (12 crystals, whose mean errors reached 10%), and the static one typically 7% (15, many measured at room temperature, whose mean errors reached 21%)."}, "notes": ["Perturbation theory here doesn't take r²SCAN with spin, so the electronic permittivity is HSE06's, on the same structure.", "The indices and the reflectance, at normal incidence, hold well below the gap and above the vibrations, and the polarisability is by Clausius and Mossotti's relation. A single permittivity is a mean over directions, and the single index and the reflectance follow from the mean electronic permittivity. The principal indices are listed lowest first, and the birefringence is their spread.", "Tensors have x along a and y in the plane of a and b, and a Born tensor is that of the atom at its site's listed position, with a row for each direction of the field. An element's sites are numbered in the structure's order.", "The listed frequencies are harmonic, at Γ and transverse, with each degenerate set given once. Stability away from Γ wasn't calculated.", "The static permittivity is for a cell that keeps its shape, so it leaves out any part from a piezoelectric strain.", "The remaining notes are on the crystal's structure and ground state.", "Where the moments lie on non-metals, the gap in r²SCAN can be far narrower than a hybrid functional's.", "r²SCAN can choose the wrong magnetic order, or give one to a crystal that really has none."], "caution": "Some of these results are doubtful; see the notes after them.", "values": {"static_permittivity": 21.6, "electronic_permittivity": 4.17, "ionic_permittivity": 17.4, "refractive_index": 2.04, "principal_refractive_indices": [1.928, 1.96, 2.228], "birefringence": 0.3, "reflectance_below_the_gap": 0.117, "electronic_polarisability_Å3_per_formula_unit": 21.5, "static_permittivity_tensor": [[26.9, -2.1, 0.4], [-2.1, 22.1, -1.6], [0.4, -1.6, 15.6]], "electronic_permittivity_tensor": [[4.15, 0.46, -0.21], [0.46, 4.46, -0.38], [-0.21, -0.38, 3.91]], "born_charges_e": [{"site": "Ba1", "mean": 2.67, "tensor": [[2.76, -0.2, 0.05], [-0.01, 2.63, 0.07], [0.01, 0.21, 2.62]]}, {"site": "Ba2", "mean": 3.25, "tensor": [[2.96, 0.31, 0.44], [0.25, 3.48, 0.16], [-0.13, -0.45, 3.32]]}, {"site": "Ba3", "mean": 2.74, "tensor": [[2.63, 0.18, -0.24], [-0.08, 2.86, -0.22], [0.25, 0.07, 2.72]]}, {"site": "Nb", "mean": 5.12, "tensor": [[6.15, -1.33, 0.43], [-0.86, 4.03, -0.01], [0.72, 0.71, 5.2]]}, {"site": "O1", "mean": -2.66, "tensor": [[-3.58, 0.69, -0.87], [0.61, -2.15, 0.15], [-0.8, 0.17, -2.25]]}, {"site": "O2", "mean": -1.57, "tensor": [[-1.51, 0.29, 0.21], [0.3, -0.86, -0.03], [0.19, 0, -2.33]]}, {"site": "O3", "mean": -1.98, "tensor": [[-1.5, 0.17, 0.07], [0, -2.5, -0.73], [-0.09, -1.04, -1.95]]}, {"site": "O4", "mean": -2.46, "tensor": [[-1.94, -0.26, -0.37], [-0.22, -3.7, -0.67], [-0.28, -0.61, -1.73]]}, {"site": "O5", "mean": -2.51, "tensor": [[-2.44, -0.57, 1.32], [-0.69, -1.8, 1.02], [1.07, 0.72, -3.28]]}, {"site": "O6", "mean": -2.61, "tensor": [[-3.53, 0.73, -1.04], [0.7, -1.99, 0.27], [-0.95, 0.22, -2.31]]}], "infrared_active_frequencies_cm-1": [75, 81, 99, 100, 107, 115, 119, 135, 139, 157, 162, 187, 212, 228, 260, 280, 305, 311, 331, 369, 380, 394, 446, 470, 518, 575, 728], "permittivity_that_each_adds": [3.45, 1.52, 0.07, 0.46, 0.8, 0.07, 0.91, 1.17, 1.12, 1.49, 1.45, 0.45, 0.06, 0.21, 0.47, 0.14, 0.49, 1.01, 0.26, 0.07, 0.14, 0.03, 0.68, 0.29, 0.2, 0.34, 0.03], "other_optical_frequencies_cm-1": [], "highest_polar_longitudinal_frequency_cm-1": 746}, "structure": {"cell": {"a": 6.105, "b": 6.125, "c": 6.422, "alpha": 61.35, "beta": 61.5, "gamma": 61.22}, "sites": [["Ba", "1a", 0, 0, 0], ["Ba", "1a", 0.2155, 0.2688, 0.2811], ["Ba", "1a", 0.4578, 0.5027, 0.5597], ["Nb", "1a", 0.7297, 0.7628, 0.754], ["O", "1a", 0.4335, 0.9141, 0.6162], ["O", "1a", 0.4518, 0.6162, 0.1041], ["O", "1a", 0.5121, 0.0171, 0.9593], ["O", "1a", 0.8624, 0.4571, 0.6536], ["O", "1a", 0.9048, -0.0029, 0.4729], ["O", "1a", 0.9976, 0.594, 0.9234]], "relaxed_in": "r²SCAN", "starting_structure": "a calculated one from the Alexandria database"}, "ground_state": {"method": "r²SCAN", "program": "dft", "energy_above_hull_meV_per_atom": 93, "magnetic_order": "ferromagnetic", "kind_of_order_is_decided_in_this_method": false}, "notes_on_the_results": {"notes": ["Of the 17.4 that the ions add to the mean permittivity, 3.45 comes from the vibration at 75 cm⁻¹ (kinetic energy 51% O and 43% Ba), 1.52 from that at 81 cm⁻¹ (79% Ba and 17% O) and 1.49 from that at 157 cm⁻¹ (55% O, 29% Ba and 16% Nb). The polar vibrations' mean frequency, weighted by what each adds and taken over inverse squares, is 114 cm⁻¹.", "The lowest optical vibration's kinetic energy is 51% O and 43% Ba, and the highest one's 99% O.", "Where the gap without exact exchange is narrow or closed, as it is here, HSE06's electronic permittivity can be far off.", "For comparison, the crystal was relaxed again and calculated wholly in PBEsol. Its volume there is 2.7% smaller. Its gap on the k-mesh is then 0.45 eV. That gives a mean electronic permittivity of 6.43 and a static one of 24.7, with the lowest vibration at 73 cm⁻¹. That relaxation, and any run in PBEsol with phonons or Berry phases, count in this record's times, but not in its values.", "The remaining notes are on the crystal's structure and ground state.", "The magnetic order is undecided, since the lowest states are too close to rank with confidence.", "The gap depends on the order: in r²SCAN and on the same k-points, another state, with opposed spins and no net moment, has a gap that is 0.05 eV wider."]}, "run_times": {"this_property": ["r²SCAN finite-difference Γ-point phonons with their ground state (10 atoms, 5×5×5 k-mesh, spin-polarised): 17 min on 16 vCPUs (AMD EPYC).", "r²SCAN single point with Berry-phase polarisation, 61 runs (10 atoms, 6×6×6 k-mesh, spin-polarised): 40 to 62 s each on 16 vCPUs (AMD EPYC), summing to 53 min.", "HSE06 single point (10 atoms, 48 k-points, spin-polarised): 47 s on 16 vCPUs (AMD EPYC).", "HSE06 DFPT permittivity and Born charges with their ground state (10 atoms, 48 k-points, 192-point k-mesh for the field's response in a reduced basis, 384-point k-mesh for the sum of the electric susceptibility, 2×2×2 k-mesh for the exact exchange in that response, spin-polarised): 33 min on 32 vCPUs (AMD EPYC).", "PBEsol single point (10 atoms, 60 k-points, spin-polarised): 19 s on 4 vCPUs (AMD EPYC).", "PBEsol single point (10 atoms, 6×6×6 k-mesh, spin-polarised): 19 s on 16 vCPUs (AMD EPYC).", "PBEsol relaxation (10 atoms, 5×5×5 k-mesh, spin-polarised, 9 steps): 35 s on 16 vCPUs (AMD EPYC).", "PBEsol single point with band energies, 2 runs (10 atoms, 6×6×6 k-mesh, spin-polarised): 25 s (bands at 74 k-points) and 41 s (bands at 422 k-points) on 16 vCPUs (AMD EPYC).", "PBEsol DFPT Γ-point phonons, permittivity and Born charges with their ground state (10 atoms, 6×6×6 k-mesh, 6×6×6 k-mesh for the field's response in a reduced basis, 800-point k-mesh for the sum of the electric susceptibility, spin-polarised): 13 min on 16 vCPUs (AMD EPYC).", "Together these used 40 vCPU-hours."]}}